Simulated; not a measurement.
{"formula": "V2OF4", "space_group": "C2/c", "property": "magnetic ground state among collinear orders", "method": {"name": "r²SCAN+U (U = 1 eV on V)", "program": "dft", "known_error": "On oxides and halides with a U in our tests, it told rightly whether a magnet has a net moment or is an antiferromagnet in 158 of 184, missed measured ordered moments by 0.3 μB on average, and gave an order to 10 of 11 that really have none. Its competing phases and elements may have used any of our builds. Put on one zero, their energies agreed within 0.13 meV per atom in nine of ten, but about one magnetic run in fifty ended in another state."}, "notes": ["The moments are spins alone, and a site's is that within a sphere whose radius is about 0.4 of its atom's shortest bond.", "In our tests on five chlorides and bromides, the gap in r²SCAN with a U was up to 1.5 eV too narrow. We have tested no fluoride, whose gap may be several eV too narrow."], "caution": "Some of these results are doubtful; see the notes after them.", "values": {"magnetic_order": "antiferromagnetic", "kind_of_order_is_decided_in_this_method": true, "net_moment_μB_per_formula_unit": 0.0, "site_moments_μB": {"V": [1.48, -1.48], "O": [0.28, -0.28]}, "list_of_orders": [{"order": "the ground state's order (spins opposed in half of the V–V pairs at 3.28 Å, none at 3.36 Å, none at 3.64 Å, all at 3.71 Å and half at 3.83 Å)", "energy_meV_per_magnetic_atom": -0.3}, {"order": "parallel spins", "energy_meV_per_magnetic_atom": 0}, {"order": "spins opposed in all of the V–V pairs at 3.28 Å, none at 3.36 Å, all at 3.64 Å, all at 3.71 Å and none at 3.83 Å", "energy_meV_per_magnetic_atom": 0.9}, {"order": "spins opposed in all of the V–V pairs at 3.28 Å, none at 3.36 Å, none at 3.64 Å, none at 3.71 Å and all at 3.83 Å", "energy_meV_per_magnetic_atom": 2.0}, {"order": "spins opposed in all of the V–V pairs at 3.28 Å, all at 3.36 Å, all at 3.64 Å, all at 3.71 Å and none at 3.83 Å", "energy_meV_per_magnetic_atom": 189}]}, "structure": {"cell": {"a": 12.613, "b": 4.823, "c": 5.559, "beta": 104.22}, "sites": [["V", "8f", 0.136, 0.2429, 0.281], ["O", "4e", 0, 0.1367, 0.25], ["F", "8f", 0.1136, 0.4162, 0.9532], ["F", "8f", 0.2022, 0.0826, 0.631]], "relaxed_in": "r²SCAN+U (U = 1 eV on V)", "starting_structure": "a calculated one from the Alexandria database"}, "ground_state": {"method": "r²SCAN+U", "program": "dft", "energy_above_hull_meV_per_atom": 68}, "notes_on_the_results": {"notes": ["By their coarse meshes of k-points, the list's energies can be several meV off.", "Spins are opposed in half of the V–V pairs at 3.28 Å and in none at 3.36 Å. The pairs that O or F bridges at over 140° are V–O–V at 3.36 Å (146°), all parallel; and V–F–V at 3.72 Å (144°), all opposed.", "This is the lowest state found from 14 collinear starts. The list's distances and energies, per V, are from rougher runs with fewer k-points, on the structure relaxed from parallel spins. With the two compared states relaxed and with the full k-points, this state lies 0.9 meV per V below parallel spins. The list leaves out further states, from +2.4 up.", "The electrons with a U may settle in several states, and this is the lowest that a search found in this cell."]}}